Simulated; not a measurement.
{"formula": "FeGe2F6", "space_group": "C2/c", "property": "effective masses", "method": {"name": "r²SCAN+U+rVV10 without spin–orbit coupling or phonons, as the bare bands' conductivity masses, averaged over each edge's carriers at 300 K", "program": "The DFT code and BoltzTraP2 26.3.1"}, "notes": ["A carrier's mass is the harmonic mean over directions.", "The distance to the next band is the least at one k-point, among the states within 0.1 eV of the edge.", "The moments are held in their order, which a real crystal may have lost at 300 K. Another order, even of nearly the same energy, can halve or double a heavy mass.", "Values are capped at 50 mₑ. A heavier mass is only rough, and the interpolation's noise can make it far too light.", "These masses can depend strongly on the U, and with the same U two codes differed by a quarter in one of our tests. Real carriers in such a crystal may hop as small polarons, which are left out.", "Coordinates of k are in the reciprocal axes of the conventional cell.", "The remaining notes are on the crystal's structure and ground state.", "In our tests on five chlorides and bromides, the gap in r²SCAN with a U was up to 1.5 eV too narrow. We have tested no fluoride, whose gap may be several eV too narrow.", "r²SCAN+U+rVV10 can choose the wrong magnetic order, or give one to a crystal that really has none."], "caution": "Some of these results are doubtful; see the notes after them.", "structure": {"cell": {"a": 12.156, "b": 8.614, "c": 5.333, "beta": 112.99}, "sites": [["Fe", "4e", 0, 0.1119, 0.25], ["Ge", "8f", 0.213, 0.3449, 0.1996], ["F", "8f", 0.0495, 0.2941, 0.0663], ["F", "8f", 0.1105, 0.0288, 0.632], ["F", "8f", 0.1732, 0.497, 0.4278]], "relaxed_in": "r²SCAN+U+rVV10 (U = 2.5 eV on Fe)", "starting_structure": "a calculated one from the Alexandria database"}, "values": {"electron_mass_mₑ": 0.41, "electron_masses_by_direction_mₑ": {"along c": 0.16, "along b": 1.1, "normal to the bc plane": 10}, "electron_density_of_states_mass_mₑ": 1.1, "effective_density_of_conduction_states_at_300_K_per_cm3": 2.9e+19, "conduction_bottom_at": "Γ", "distance_to_the_next_conduction_band_of_its_spin_eV": 0.81, "hole_mass_mₑ": 41, "hole_masses_by_direction_mₑ": {"at 3° from c": 16, "at 3° from the normal to the bc plane": "over 50", "along b": "over 50"}, "hole_density_of_states_mass_mₑ": 18, "effective_density_of_valence_states_at_300_K_per_cm3": 2e+21, "valence_top_at": "zone-boundary point k = (1, 0, −0.5)", "distance_to_the_next_valence_band_of_its_spin_eV": 0.38}, "ground_state": {"method": "r²SCAN+U+rVV10", "program": "dft", "energy_above_hull_meV_per_atom": 155, "magnetic_order": "antiferromagnetic"}, "notes_on_the_results": {"notes": ["Holes, whose edge lies at the zone-boundary point k = (1, 0, −0.5): 16.2 mₑ at 3° from c, 150 at 3° from the normal to the bc plane and 220 along b, with a harmonic mean of 41.1. Their density-of-states mass, with all bands and valleys, is 18.3 mₑ. At the edge's own wavevector, the next band of its spin lies 1.60 eV lower. Among the states within 0.1 eV of the edge, that vertical distance falls to about 0.38 eV.", "The remaining notes are on the crystal's structure and ground state.", "The crystal's relaxation moved far from the starting structure."], "on_the_method": {"known_error": "We have no test on magnets or on bands as narrow as its holes', whose masses depend strongly on the functional and the U, and whose real carriers often hop as small polarons."}}, "run_times": {"this_property": ["r²SCAN+U+rVV10 single point with band energies, 6 runs (18 atoms, 144 k-points, spin-polarised): from 33 s (bands at 66 k-points) to 93 s (bands at 320 k-points) on 16 vCPUs (AMD EPYC), summing to 6.9 min.", "BoltzTraP2, band interpolation and Boltzmann transport (18 atoms, 6 bands, 664 irreducible k-points): 25 s on 4 vCPUs (AMD EPYC).", "Together these used 1.9 vCPU-hours."]}}